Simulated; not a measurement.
{"formula": "V2Ru3Ga", "space_group": "P4/mmm", "property": "magnetocrystalline anisotropy and orbital moments", "method": {"name": "r²SCAN with spin–orbit coupling, in the projected form, by second variation, summed by tetrahedra", "program": "dft", "known_error": "On 20 ferromagnetic metals in our tests, given their measured structures and orders, it had the measured easy direction for 16 and the anisotropy constant within a factor of two for 10, but another order can reverse its sign. r²SCAN has no unique form for spins that can tilt. On 60 random magnets with small cells, in the DFT code but with smearing, older PAW data and coarser k-meshes, the spin–orbit part in its multicollinear form, which we trust less, differed from the projected form's by a median of 21%, and had the other sign for 6. In the projected form, second variation came within 10% of self-consistent runs for 56 of the 58 of those that had both."}, "notes": ["The anisotropy is for 0 K, and includes the dipolar energy. We haven't tested the orbital moments against measurements.", "An element's sites are numbered as they come in the structure."], "caution": "The crystal's structure or ground state is in some doubt; see the notes after the results.", "structure": {"cell": {"a": 2.992, "c": 8.963}, "sites": [["V", "2g", 0, 0, 0.1693], ["Ru", "1c", 0.5, 0.5, 0], ["Ru", "2h", 0.5, 0.5, 0.3283], ["Ga", "1b", 0, 0, 0.5]], "relaxed_in": "r²SCAN", "starting_structure": "a calculated one from the Alexandria database"}, "values": {"anisotropy_constant_MJ_per_m3": 0.13, "anisotropy_energy_meV_per_magnetic_atom": 0.032, "easy_axis": "c", "direction_is_clear_of_the_k_point_error": true, "spin_magnetisation_T": 0.12, "orbital_moments_μB": {"spins along c": {"V": 0.003, "Ru1": 0.007, "Ru2": 0.006}, "spins along a": {"V": -0.001, "Ru1": 0.006, "Ru2": 0.005}}}, "ground_state": {"method": "r²SCAN", "program": "dft", "energy_above_hull_meV_per_atom": 43, "magnetic_order": "ferromagnetic", "kind_of_order_is_decided_in_this_method": false}, "notes_on_the_results": {"notes": ["Spin–orbit coupling is added to the collinear state by second variation. In r²SCAN the spin moments within atomic spheres are V 0.45, Ru1 −0.04, Ru2 −0.08 μB.", "The easy axis is c. Spins at right angles to it, along a, cost 0.0321 meV per magnetic atom more, so K = 0.128 MJ/m³, to within about 0.018 from the k-points and how they are summed.", "In meV per magnetic atom, the energy along a less that along c is made of +0.0334 from spin–orbit coupling in second variation with smearing, −0.0003 from removing the smearing and −0.0010 from the dipolar fields between the atoms (without a sample's shape). Half the change in each element's spin–orbit energy is V −0.0039, Ru +0.0355, Ga −0.0003. That splits what two elements cause together equally between them, and would add up to the first part if second order were exact.", "Orbital moments are means over a site's atoms, projected on orthogonalised (Löwdin) atomic orbitals, in second variation, and positive where parallel to the atom's spin.", "The anisotropy field 2|K|/M would be 2.79 T and the hardness 3.47, but no field, magnetic hardness or energy product is given as a value where μ₀M is under 0.2 T.", "The dipolar part is summed over the spin density of the run without spin–orbit coupling. It leaves out each atom's field on itself, taking an atom to be all the points that lie nearest to it.", "In its projected form, r²SCAN sees the spin density only along the direction that is being tested, so a tilt of the spins away from that direction has no exchange field.", "The finest k-mesh has 3,888 points. The directions' energies are summed on it by tetrahedra, which have no smearing but converge more slowly with the k-mesh. The density, the spin and orbital moments and the elements' shares have a Gaussian smearing of 0.1 eV. The PAW data and the cutoff, of 495 eV, are the defaults of the DFT code.", "The remaining notes are on the crystal's structure and ground state.", "The magnetic order is undecided, since the lowest states are too close to rank with confidence. DFT often gives a metal weak moments that the real one lacks, so this one's may not be real."]}, "run_times": {"this_property": ["r²SCAN single point (6 atoms, 486 k-points, spin-polarised): 16 s on 4 vCPUs (Intel Xeon).", "NumPy and SciPy, dipolar sum over the spin density: 4 s on 4 vCPUs (Intel Xeon).", "r²SCAN single point with force-theorem magnetic anisotropy, continued from the converged state (6 atoms, 486 k-points, 3,888-point k-mesh for the non-self-consistent bands, spin-polarised): 2.0 min on 4 vCPUs (Intel Xeon).", "Together these used 9.2 vCPU-minutes."]}}